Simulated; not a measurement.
{"formula": "Mg4In3Ga2", "space_group": "C2/m", "property": "orbital make-up of the electronic states", "method": {"name": "r²SCAN, with Löwdin's projections of the states", "program": "our DFT code", "known_error": "In our tests on 61 crystals, our DFT code and VASP agreed within 0.05 eV on a centre and 1 point on a share nine times in ten, but another choice of orbitals often changes a share by 10 to 60% of itself, and typically moves a centre by 0.1 eV, or by 0.3 for an early metal's d and 0.7 for a metal's p."}, "notes": ["Our DFT code projects the states on free atoms' orbitals, made orthogonal by Löwdin's method, and our own script averages over energy, so counts and shares are approximate.", "A shell's centre is the mean energy of the middle 80% of its filled states, over all its element's atoms, and its marks are the means around their 10% and 90% points. Its count includes its share of the bonds, so a formally empty shell has one too.", "Energies are from the Fermi level, and states are counted down to −17 eV. A shell may have gaps between its marks, so its centre is a mean and needn't be a level. Weight in a distant band can pull a mark far out, and the centre too.", "Densities of states are of both spins, and are converged to about 5%, except beside narrow peaks and in dips. Those at the Fermi level are averaged over about 0.1 eV, so beside a steep edge they take in its tail.", "The rest of the states lies in shells that aren't named, such as most elements' outer s, or in no orbital, as between the atoms. Most metals' empty p shells aren't projected on, so their neighbours' counts and shares take in part of that weight.", "These states are calculated without spin–orbit coupling, which would split In 5p."], "caution": "The crystal's structure or ground state is in some doubt; see the notes after the results.", "values": {"filled_shells": {"In 5s": {"electrons_per_atom": 1.3, "centre_eV": -5.52, "lower_mark_eV": -8.8, "upper_mark_eV": -1.6}, "In 5p": {"electrons_per_atom": 2.6, "centre_eV": -3.17, "lower_mark_eV": -7.3, "upper_mark_eV": -0.6}, "Ga 4s": {"electrons_per_atom": 1.3, "centre_eV": -6.7, "lower_mark_eV": -9.4, "upper_mark_eV": -2.1}, "Ga 4p": {"electrons_per_atom": 2.9, "centre_eV": -3.09, "lower_mark_eV": -7.1, "upper_mark_eV": -0.7}}, "states_at_the_fermi_level_per_eV_per_atom": 0.3, "mean_states_per_eV_per_atom_in_ranges_from_the_fermi_level": {"−1.5 to 0 eV": 0.36, "−0.3 to 0 eV": 0.31, "0 to 0.3 eV": 0.32, "0 to 1.5 eV": 0.37}, "shares_at_the_fermi_level_percent": {"In 5p": 40, "Ga 4p": 24, "In 5s": 10, "Ga 4s": 6, "the rest": 19}, "states_at_the_fermi_level_per_eV_per_atom_of_its_element": {"In 5s": 0.092, "In 5p": 0.36, "Ga 4s": 0.08, "Ga 4p": 0.33}}, "structure": {"cell": {"a": 9.793, "b": 4.304, "c": 10.526, "beta": 117.49}, "sites": [["Mg", "4i", 0.0894, 0, 0.3956], ["Mg", "4i", 0.3608, 0, 0.1153], ["In", "2a", 0, 0, 0], ["In", "4i", 0.293, 0, 0.7753], ["Ga", "4i", 0.373, 0, 0.3895]], "relaxed_in": "r²SCAN", "starting_structure": "a calculated one from the Alexandria database"}, "ground_state": {"method": "r²SCAN", "program": "our DFT code", "energy_above_hull_meV_per_atom": 41, "magnetic_order": "none"}, "notes_on_the_results": {"notes": ["Within 1.5 eV of the Fermi level the density of states, per eV and atom and averaged over about 0.1 eV, is highest (0.43) at +1.20 eV. Within 1.5 eV of the Fermi level it is lowest (0.30) at the Fermi level.", "The remaining notes are on the crystal's structure and ground state.", "The crystal's relaxation moved far from the starting structure."]}, "run_times": {"this_property": ["Our DFT code, r²SCAN single point with density of states (9 atoms, 9×9×9 k-mesh, 17×17×17 k-mesh for the density of states): 82 s on 16 vCPUs (AMD EPYC)."]}}